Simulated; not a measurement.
{"formula": "Li4Cr3VO8", "space_group": "P2/m", "property": "orbital make-up of the electronic states", "method": {"name": "r²SCAN+U (U = 1 eV on Cr and 1 eV on V), with Löwdin's projections of the states", "program": "our DFT code", "known_error": "In our tests on eleven compounds of Cr to Ni, VASP's U, which acts on other orbitals than our DFT code's, gave the d states 1 to 9 points more of the valence edge, in one made the lowest empty state another band's, and moved the d states' centre up by up to 0.4 eV and the anion's p down by up to 0.6 in the five where those were compared, while another choice of orbitals often changes a share by 10 to 60% of itself."}, "notes": ["Our DFT code projects the states on free atoms' orbitals, made orthogonal by Löwdin's method, and our own script averages over energy, so counts and shares are approximate.", "A shell's centre is the mean energy of the middle 80% of its filled states, over all its element's atoms, and its marks are the means around their 10% and 90% points. Its count includes its share of the bonds, so a formally empty shell has one too.", "What a shell has below the lowest energy that is counted, as in the 2s bands of N, O and F, is left out, so its count can be short.", "Energies are from the valence-band top, and states are counted down to −12 eV. A shell may have gaps between its marks, so its centre is a mean and needn't be a level. Weight in a distant band can pull a mark far out, and the centre too.", "The U lowers the filled states of the shell that it acts on and raises the empty ones, so these figures depend on its size.", "The shares of the highest filled and the lowest empty state are means over any states that are degenerate with them. Those within 0.3 eV can differ, since a flatter band nearby can outweigh that state.", "The rest of the states lies in shells that aren't named, such as most elements' outer s, or in no orbital, as between the atoms. Most metals' empty p shells aren't projected on, so their neighbours' counts and shares take in part of that weight.", "The remaining notes are on the crystal's structure and ground state.", "In our tests on oxides, the gap in r²SCAN with a U missed measured ones by 0.5 eV on average, and was about as often too wide as too narrow.", "r²SCAN+U can choose the wrong magnetic order, or give one to a crystal that really has none."], "caution": "The crystal's structure or ground state is in some doubt; see the notes after the results.", "values": {"filled_shells": {"Cr 3d": {"electrons_per_atom": 4.1, "centre_eV": -2.98, "lower_mark_eV": -6.1, "upper_mark_eV": -0.9}, "V 3d": {"electrons_per_atom": 3.2, "centre_eV": -2.37, "lower_mark_eV": -5.9, "upper_mark_eV": 0.0}, "O 2p": {"electrons_per_atom": 5.1, "centre_eV": -4.25, "lower_mark_eV": -6.1, "upper_mark_eV": -2.2}}, "shares_within_0.3_eV_of_the_valence_band_top_percent": {"V 3d": 72, "O 2p": 21, "Cr 3d": 5, "the rest": 2}, "shares_within_0.3_eV_of_the_conduction_band_bottom_percent": {"V 3d": 80, "O 2p": 10, "Cr 3d": 9, "the rest": 2}, "shares_of_the_highest_filled_state_percent": {"V 3d": 67, "O 2p": 25, "Cr 3d": 7, "the rest": 2}, "shares_of_the_lowest_empty_state_percent": {"V 3d": 77, "Cr 3d": 11, "O 2p": 10, "the rest": 2}}, "structure": {"cell": {"a": 5.035, "b": 5.824, "c": 5.088, "beta": 109.35}, "sites": [["Li", "1a", 0, 0, 0], ["Li", "1b", 0, 0.5, 0], ["Li", "2j", 0.5, 0.2463, 0], ["Cr", "1g", 0.5, 0, 0.5], ["Cr", "2k", 0, 0.2494, 0.5], ["V", "1h", 0.5, 0.5, 0.5], ["O", "2m", 0.2438, 0, 0.7266], ["O", "2n", 0.2359, 0.5, 0.7294], ["O", "4o", 0.2571, 0.2477, 0.2724]], "relaxed_in": "r²SCAN+U (U = 1 eV on Cr and 1 eV on V)", "starting_structure": "a calculated one from the Materials Project"}, "ground_state": {"method": "r²SCAN+U", "program": "our DFT code", "energy_above_hull_meV_per_atom": 5, "magnetic_order": "antiferromagnetic", "kind_of_order_is_decided_in_this_method": false}, "notes_on_the_results": {"notes": ["The remaining notes are on the crystal's structure and ground state.", "The magnetic order is undecided, since the lowest states are too close to rank with confidence.", "The gap depends on the order: in r²SCAN+U and on the same k-points, another state, with a net moment of 1.0 μB per formula unit, has a gap that is 0.28 eV narrower.", "In its magnetic order, a distortion shifts atoms by up to 0.02 Å, which is averaged out in the structure that is given.", "The electrons with a U may settle in several states, and this is the lowest that a search found in this cell."]}, "run_times": {"this_property": ["Our DFT code, r²SCAN+U single point with density of states (32 atoms, 96 k-points, 768-point k-mesh for the density of states, spin-polarised): 6.1 min on 16 vCPUs (Intel Xeon)."]}}